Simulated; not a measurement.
{"formula": "Ba2CaBi2", "space_group": "Cmc2_1", "property": "band gap", "method": {"name": "HSE06, without phonons or spin–orbit coupling, but for the values that name the coupling", "program": "dft", "known_error": "In our tests on 56 compounds of Tl, Pb or Bi, HSE06 without spin–orbit coupling missed the measured gap by 0.5 eV on average, and was usually too wide."}, "notes": ["The change that spin–orbit coupling makes to the gap is from HSE06 made self-consistent with it.", "In our tests on 16 gaps under 4 eV, HSE06 with the coupling was 0.2 eV narrower than measured on average, and it can be 1 eV narrower in an ionic crystal.", "Coordinates of k are in the reciprocal axes of the conventional cell."], "structure": {"cell": {"a": 5.169, "b": 19.292, "c": 8.694}, "sites": [["Ba", "4a", 0, 0.0361, 0], ["Ba", "4a", 0, 0.2018, 0.3338], ["Ca", "4a", 0, 0.404, 0.1521], ["Bi", "4a", 0, 0.1762, 0.7428], ["Bi", "4a", 0, 0.438, 0.7903]], "relaxed_in": "r²SCAN+rVV10", "starting_structure": "a calculated one from the Alexandria database"}, "values": {"band_gap_eV": 1.36, "gap_type": "indirect", "valence_top_at": "Γ", "conduction_bottom_at": "zone-boundary point k = (0, 1, 0)", "least_direct_gap_eV": 1.45, "least_direct_gap_at": "zone-boundary point k = (0, 1, 0)", "band_gap_with_spin_orbit_eV": 0.95, "least_direct_gap_with_spin_orbit_eV": 1.06}, "ground_state": {"method": "r²SCAN+rVV10", "program": "dft", "energy_above_hull_meV_per_atom": 1, "band_gap_eV": 1.17, "band_gap_with_spin_orbit_eV": 0.8, "magnetic_order": "none"}, "run_times": {"this_property": ["HSE06 single point with band energies (10 atoms, 48 k-points, bands at 1 k-point): 27 s on 32 vCPUs (AMD EPYC).", "HSE06 single point with band energies (10 atoms, 10 k-points, bands at 2 k-points): 22 s on 16 vCPUs (AMD EPYC).", "HSE06+SOC single point with band energies (10 atoms, 10 k-points, bands at 2 k-points): 2.9 min on 16 vCPUs (AMD EPYC).", "Together these used 67 vCPU-minutes."]}}